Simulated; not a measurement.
{"formula": "BaSrY4O8", "space_group": "Pmc2_1", "property": "large polarons", "method": {"name": "r²SCAN, by Fröhlich's model and Feynman's solution of it, from the band masses, the Born charges and the vibrations at Γ", "program": "dft", "known_error": "In our tests on six simple semiconductors and halides, the electrons' coupling lay within 20% of the value that follows from measurements in five (listed by Devreese, arXiv:cond-mat/0004497) and was half of it in CuCl (whose measured phonon we took from memory), and holes, edges of d or f bands and compounds of Pb, Bi or Po weren't tested."}, "notes": ["Masses are in electron masses, at the polar phonons' energy from each band edge, and α is the Fröhlich coupling. The model leaves out short-range forces, which can trap a carrier whatever its α.", "The remaining notes are on the crystal's structure and ground state.", "The gap in r²SCAN is typically 20 to 30% too narrow, by our tests."], "structure": {"cell": {"a": 3.432, "b": 12.039, "c": 10.248}, "sites": [["Ba", "2a", 0, 0.1, 0], ["Sr", "2b", 0.5, 0.3987, 0.4934], ["Y", "2a", 0, 0.1428, 0.6709], ["Y", "2a", 0, 0.3628, 0.17], ["Y", "2b", 0.5, 0.1438, 0.3256], ["Y", "2b", 0.5, 0.3658, 0.8209], ["O", "2a", 0, 0.0337, 0.2654], ["O", "2a", 0, 0.2732, 0.3703], ["O", "2a", 0, 0.3304, 0.67], ["O", "2a", 0, 0.4233, 0.9573], ["O", "2b", 0.5, 0.0893, 0.5372], ["O", "2b", 0.5, 0.1793, 0.8165], ["O", "2b", 0.5, 0.2345, 0.129], ["O", "2b", 0.5, 0.4663, 0.2315]], "relaxed_in": "r²SCAN", "starting_structure": "a calculated one from the Materials Project"}, "values": {"electron_frohlich_coupling": 2.75, "electron_polaron_binding_meV": 178, "electron_polaron_mass_m_e": 1.4, "hole_frohlich_coupling": 5.2, "hole_polaron_binding_meV": 352, "hole_polaron_mass_m_e": null, "mean_longitudinal_polar_phonon_meV": 63}, "ground_state": {"method": "r²SCAN", "program": "dft", "energy_above_hull_meV_per_atom": 4, "magnetic_order": "none"}, "notes_on_the_results": {"notes": ["ε∞ is 3.93 and ε₀ is 18.9, and 1/ε∞ − 1/ε₀, as a mean over directions, is 0.202. The longitudinal polar modes that screen most lie between 50 and 75 meV.", "Electrons, at Γ: the conductivity mass is 0.77, and α uses ⟨√m⟩² = 0.81. Summed over the polar modes, α is 2.75, and with a mean phonon of 62 meV the length √(ħ/2mω) is 8.7 Å. The polaron is bound by 178 meV, and its mass is 1.4. By direction and band, the masses run from about 0.42 to 1.3 or more, so one mass stands for them only roughly.", "Holes, at Γ: the conductivity mass is 3.3, and α uses ⟨√m⟩² = 2.9. Summed over the polar modes, α is 5.20, and with a mean phonon of 63 meV the length √(ħ/2mω) is 4.5 Å. The polaron is bound by 352 meV, and its mass is 15. By direction and band, the masses run from about 2.0 to 6.3 or more, so one mass stands for them only roughly. So heavy a carrier, with so short a length, may really be a small polaron, which this model doesn't describe. The band is no ellipsoid, and by a rough estimate its warping could change the polaron's mass by over a fifth. So the polaron's mass counts as no value.", "Each band within 0.12 eV of an edge is calculated out to 0.4 Å⁻¹ from it, and interpolated smoothly between the calculated directions. The conductivity mass is from the carriers' mean squared speed in those bands, by Boltzmann's weights. Their kT is set to two fifths of the phonons' energy, so that a parabolic band's current would be carried at that energy.", "For the coupling and the range of masses, a band is taken as a parabola in each direction, which understates α and the polaron's mass where it flattens further out. Where it doesn't reach the phonons' energy, the parabola is fitted where it comes nearest to that, and is rough. In the coupling, a split-off band counts by its Boltzmann factor at 300 K, or is left out if it's over 0.04 eV away and flat in some direction. A polaron's mass is the conductivity mass times the factor that Feynman's whole solution gives for the ellipsoid that best fits its band."]}, "run_times": {"this_property": ["r²SCAN DFPT Γ-point phonons, permittivity and Born charges with their ground state (28 atoms, 24 k-points, further k-points of its own for the field's response): 73 s on 16 vCPUs (AMD EPYC).", "r²SCAN single point with band energies (28 atoms, 24 k-points, bands at 56 k-points): 35 s on 16 vCPUs (Intel Xeon).", "Together these used 29 vCPU-minutes."]}}